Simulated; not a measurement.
{"formula": "La2Sc2Ge2H", "space_group": "I4/mmm", "property": "Bader charges", "method": {"name": "r²SCAN, with Bader's analysis of the density", "program": "our DFT code", "known_error": "In our tests on over 100 crystals, our DFT code's and VASP's mean charges of an element differed by 0.01 e in the median, and by about 0.3 e at most, in perchlorates, where our DFT code's match a calculation with all the electrons."}, "notes": ["A Bader charge is not an oxidation state: in a salt it's usually smaller, and in an alloy it also counts how the atoms share the space.", "Our own script averages the atoms' charges, and gives any maximum of the density on a bond between two like atoms of a non-metal or metalloid to those atoms.", "Electrons between the atoms, as in an electride, count as an atom's unless the density has a maximum there.", "The remaining notes are on the crystal's structure and ground state.", "r²SCAN can give a metal moments that are too large, or that the real one lacks, and can choose the wrong order."], "structure": {"cell": {"a": 4.364, "c": 16.306}, "sites": [["La", "4e", 0, 0, 0.1778], ["Sc", "4c", 0, 0.5, 0], ["Ge", "4e", 0, 0, 0.3814], ["H", "2a", 0, 0, 0]], "relaxed_in": "r²SCAN", "starting_structure": "a calculated one from the Alexandria database"}, "values": {"mean_charges_e": {"La": 1.24, "Sc": 1.36, "Ge": -2.16, "H": -0.87}, "mean_basin_volumes_Å3": {"La": 26.4, "Sc": 12.6, "Ge": 34.2, "H": 8.9}}, "ground_state": {"method": "r²SCAN", "program": "our DFT code", "energy_above_hull_meV_per_atom": 5, "magnetic_order": "ferromagnetic"}, "run_times": {"this_property": ["Our DFT code, r²SCAN single point with Bader charges (7 atoms, 576 k-points, spin-polarised): 84 s on 4 vCPUs (Intel Xeon)."]}}